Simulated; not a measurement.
{"formula": "NiP", "space_group": "Pbca", "property": "Raman spectrum", "method": {"name": "harmonic modes at Γ, from force constants by perturbation theory in r²SCAN", "program": "The DFT code, with our own scripts for the modes and their symmetries", "known_error": "In our tests on 8 metals, half of 23 measured Raman lines were met within 2.1%, but three were 13 to 15% off."}, "notes": ["Only a few kinds of bond are examined in naming a mode's motion, so it may also stretch others.", "The lines' areas aren't calculated.", "The k-points can move a metal's low modes far: in our tests a denser mesh raised one by half in one metal, and made a large imaginary one real in another."], "caution": "Some of these results are doubtful; see the notes after them.", "structure": {"cell": {"a": 4.851, "b": 6.873, "c": 5.997}, "sites": [["Ni", "8c", 0.0151, 0.1021, 0.1935], ["P", "8c", 0.1743, 0.1124, 0.5567]], "relaxed_in": "r²SCAN", "starting_structure": "a measured one from the Crystallography Open Database"}, "values": {"lines_allowed_by_symmetry": 24, "strongest_line_cm-1": null, "strongest_line_percent_of_area": null, "strongest_line_efficiency_1e-9_per_cm_per_sr": null, "total_efficiency_1e-9_per_cm_per_sr": null, "lines": [{"frequency_cm-1": 133, "symmetry": "Ag", "kinetic_energy_and_motion": "Ni 84%, P 16%"}, {"frequency_cm-1": 154, "symmetry": "B3g", "kinetic_energy_and_motion": "Ni 87%"}, {"frequency_cm-1": 159, "symmetry": "B2g", "kinetic_energy_and_motion": "Ni 87%"}, {"frequency_cm-1": 163, "symmetry": "B1g", "kinetic_energy_and_motion": "Ni 93%"}, {"frequency_cm-1": 169, "symmetry": "Ag", "kinetic_energy_and_motion": "Ni 84%, P 16%"}, {"frequency_cm-1": 184, "symmetry": "Ag", "kinetic_energy_and_motion": "Ni 78%, P 22%"}, {"frequency_cm-1": 196, "symmetry": "B1g", "kinetic_energy_and_motion": "Ni 92%"}, {"frequency_cm-1": 196, "symmetry": "B2g", "kinetic_energy_and_motion": "Ni 94%"}, {"frequency_cm-1": 208, "symmetry": "B1g", "kinetic_energy_and_motion": "Ni 82%, P 18%"}, {"frequency_cm-1": 217, "symmetry": "B3g", "kinetic_energy_and_motion": "Ni 84%, P 16%"}, {"frequency_cm-1": 251, "symmetry": "B2g", "kinetic_energy_and_motion": "Ni 56%, P 44%"}, {"frequency_cm-1": 262, "symmetry": "B3g", "kinetic_energy_and_motion": "Ni 67%, P 33%"}, {"frequency_cm-1": 300, "symmetry": "Ag", "kinetic_energy_and_motion": "P 79%, Ni 21%; stretches Ni–P"}, {"frequency_cm-1": 315, "symmetry": "B1g", "kinetic_energy_and_motion": "P 85%, Ni 15%; stretches Ni–P"}, {"frequency_cm-1": 316, "symmetry": "B3g", "kinetic_energy_and_motion": "P 82%, Ni 18%; stretches P–P and Ni–P"}, {"frequency_cm-1": 334, "symmetry": "B1g", "kinetic_energy_and_motion": "P 84%, Ni 16%; stretches Ni–P"}, {"frequency_cm-1": 337, "symmetry": "Ag", "kinetic_energy_and_motion": "P 79%, Ni 21%; stretches Ni–P"}, {"frequency_cm-1": 340, "symmetry": "B3g", "kinetic_energy_and_motion": "P 81%, Ni 19%; stretches Ni–P"}, {"frequency_cm-1": 349, "symmetry": "B2g", "kinetic_energy_and_motion": "P 55%, Ni 45%; stretches Ni–P"}, {"frequency_cm-1": 363, "symmetry": "B2g", "kinetic_energy_and_motion": "P 91%; stretches P–P and Ni–P"}, {"frequency_cm-1": 365, "symmetry": "Ag", "kinetic_energy_and_motion": "P 88%; stretches Ni–P"}, {"frequency_cm-1": 374, "symmetry": "B3g", "kinetic_energy_and_motion": "P 75%, Ni 25%; stretches Ni–P"}, {"frequency_cm-1": 384, "symmetry": "B2g", "kinetic_energy_and_motion": "P 91%; stretches Ni–P"}, {"frequency_cm-1": 388, "symmetry": "B1g", "kinetic_energy_and_motion": "P 97%; stretches Ni–P"}], "optical_modes_by_where_symmetry_allows_them": {"Raman": "6Ag + 6B1g + 6B2g + 6B3g", "infrared": "5B1u + 5B2u + 5B3u", "neither Raman nor infrared": "6Au"}}, "ground_state": {"method": "r²SCAN", "program": "dft", "energy_above_hull_meV_per_atom": 17, "magnetic_order": "none"}, "notes_on_the_results": {"notes": ["In r²SCAN the crystal has no gap, so any laser would be in resonance.", "A separate calculation of its harmonic spectrum, by frozen waves, found no imaginary mode at its own wavevectors."]}, "run_times": {"this_property": ["r²SCAN DFPT Γ-point phonons with their ground state (16 atoms, 420 k-points): 62 min on 16 vCPUs (Intel Xeon)."]}}